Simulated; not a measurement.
{"formula": "AlNpO3", "space_group": "R-3c", "property": "orbital make-up of the electronic states", "method": {"name": "r²SCAN+U (U = 1 eV on Np), with Löwdin's projections of the states", "program": "dft", "known_error": "We haven't tested it with a U on an f shell, and without a U another choice of orbitals often changes a share by 10 to 60% of itself, and typically moves a centre by 0.1 eV, or by 0.3 for an early metal's d and 0.7 for a metal's p."}, "notes": ["The DFT code projects the states on free atoms' orbitals, made orthogonal by Löwdin's method, and our own script averages over energy, so counts and shares are approximate.", "A shell's centre is the mean energy of the middle 80% of its filled states, over all its element's atoms, and its marks are the means around their 10% and 90% points. Its count includes its share of the bonds, so a formally empty shell has one too.", "What a shell has below the lowest energy that is counted, as in the 2s bands of N, O and F, is left out, so its count can be short.", "Energies are from the valence-band top, and states are counted down to −12 eV. A shell may have gaps between its marks, so its centre is a mean and needn't be a level. Weight in a distant band can pull a mark far out, and the centre too.", "The U lowers the filled states of the shell that it acts on and raises the empty ones, so these figures depend on its size.", "In reality the 5f states of Np are much changed by spin–orbit coupling and by correlation, which are left out, so their figures are only a rough guide.", "The shares of the highest filled and the lowest empty state are means over any states that are degenerate with them. Those within 0.3 eV can differ, since a flatter band nearby can outweigh that state.", "The rest of the states lies in shells that aren't named, such as most elements' outer s, or in no orbital, as between the atoms. Most metals' empty p shells aren't projected on, so their neighbours' counts and shares take in part of that weight.", "The d shell of Np is wide enough to take in part of the neighbours' states, so its weight in the filled states can be too high.", "The remaining notes are on the crystal's structure and ground state.", "The ground state's moments on neptunium are the spins alone, without the orbital moments that spin–orbit coupling brings. The real moments on neptunium, and their order, may be quite different, or they may vanish.", "With spin–orbit coupling a gap in r²SCAN+U is usually too narrow, so it needn't be nearer the real one than the gap without.", "r²SCAN+U can choose the wrong magnetic order, or give one to a crystal that really has none."], "caution": "The crystal's structure or ground state is in some doubt; see the notes after the results.", "values": {"filled_shells": {"Al 3p": {"electrons_per_atom": 0.6, "centre_eV": -6.34, "lower_mark_eV": -8.0, "upper_mark_eV": -4.3}, "Np 6d": {"electrons_per_atom": 1.1, "centre_eV": -5.06, "lower_mark_eV": -7.2, "upper_mark_eV": -3.2}, "Np 5f": {"electrons_per_atom": 4.2, "centre_eV": -0.28, "lower_mark_eV": -2.0, "upper_mark_eV": -0.1}, "O 2p": {"electrons_per_atom": 5.0, "centre_eV": -4.6, "lower_mark_eV": -7.2, "upper_mark_eV": -2.8}}, "shares_within_0.3_eV_of_the_valence_band_top_percent": {"Np 5f": 95, "O 2p": 4, "Np 6d": 1}, "shares_within_0.3_eV_of_the_conduction_band_bottom_percent": {"Np 6d": 65, "Np 5f": 27, "O 2p": 2, "the rest": 6}, "shares_of_the_highest_filled_state_percent": {"Np 5f": 93, "O 2p": 7}, "shares_of_the_lowest_empty_state_percent": {"Np 6d": 80, "Np 5f": 11, "O 2p": 2, "the rest": 8}}, "structure": {"cell": {"a": 5.326, "c": 12.99}, "sites": [["Al", "6b", 0, 0, 0], ["Np", "6a", 0, 0, 0.25], ["O", "18e", 0.4717, 0, 0.25]], "relaxed_in": "r²SCAN+U (U = 1 eV on Np)", "starting_structure": "a calculated one from the Open Quantum Materials Database"}, "ground_state": {"method": "r²SCAN+U", "program": "dft", "energy_above_hull_meV_per_atom": 0, "magnetic_order": "antiferromagnetic"}, "notes_on_the_results": {"notes": ["The remaining notes are on the crystal's structure and ground state.", "The electrons with a U may settle in several states, and this is the lowest that a search found in this cell."]}, "run_times": {"this_property": ["r²SCAN+U single point with density of states (10 atoms, 6×6×6 k-mesh, 13×13×13 k-mesh for the density of states, spin-polarised): 1.9 min on 16 vCPUs (Intel Xeon)."]}}